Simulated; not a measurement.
{"formula": "La4As2O3S6", "space_group": "Iba2", "property": "dielectric response", "method": {"name": "r²SCAN perturbation theory, at 0 K", "program": "dft", "known_error": "In our tests against measurements, in r²SCAN, electronic permittivities of main-group and closed-shell compounds were typically 4% too high (65 crystals), and static ones under 20 were 4% off (85, mostly measured at room temperature)."}, "notes": ["The indices and the reflectance, at normal incidence, hold well below the gap and above the vibrations, and the polarisability is by Clausius and Mossotti's relation. A single permittivity is a mean over directions, and the single index and the reflectance follow from the mean electronic permittivity. The principal indices are listed lowest first, and the birefringence is their spread.", "Tensors have x along a and y in the plane of a and b, and a Born tensor is that of the atom at its site's listed position, with a row for each direction of the field. An element's sites are numbered in the structure's order.", "The listed frequencies are harmonic, at Γ and transverse, with each degenerate set given once. Stability away from Γ wasn't calculated.", "The static permittivity is for a cell that keeps its shape, so it leaves out any part from a piezoelectric strain.", "The remaining notes are on the crystal's structure and ground state.", "The gap in r²SCAN is typically 20 to 30% too narrow, by our tests."], "caution": "Some of these results are doubtful; see the notes after them.", "values": {"static_permittivity": 13.4, "electronic_permittivity": 5.32, "ionic_permittivity": 8.05, "refractive_index": 2.31, "principal_refractive_indices": [2.253, 2.306, 2.361], "birefringence": 0.108, "reflectance_below_the_gap": 0.156, "electronic_polarisability_Å3_per_formula_unit": 48.3, "static_permittivity_tensor": [[12.6, 0, 0], [0, 12.6, 0], [0, 0, 14.9]], "electronic_permittivity_tensor": [[5.32, 0, 0], [0, 5.07, 0], [0, 0, 5.57]], "born_charges_e": [{"site": "La1", "mean": 4.47, "tensor": [[4.2, 0.05, 0.02], [0.2, 4.82, 0.01], [-0.39, -0.18, 4.39]]}, {"site": "La2", "mean": 3.98, "tensor": [[4.22, 0.51, 0.03], [0.17, 3.68, -0.02], [-0.13, -0.49, 4.04]]}, {"site": "As", "mean": 1.9, "tensor": [[1.88, 0.77, -0.27], [0.78, 1.46, -0.03], [-0.12, 0.11, 2.35]]}, {"site": "O1", "mean": -3.28, "tensor": [[-3.13, 0.04, 0], [0.08, -3.6, 0], [0, 0, -3.12]]}, {"site": "O2", "mean": -2.99, "tensor": [[-2.95, 0.07, 0.45], [0.09, -2.93, -0.01], [0.51, 0.01, -3.11]]}, {"site": "S1", "mean": -1.94, "tensor": [[-1.89, -0.53, -0.06], [-0.17, -1.83, -0.28], [0.04, -0.55, -2.09]]}, {"site": "S2", "mean": -1.77, "tensor": [[-1.64, -0.44, 0.09], [-0.42, -1.47, 0.09], [-0.45, 0.55, -2.2]]}, {"site": "S3", "mean": -2.0, "tensor": [[-2.26, -0.3, -0.41], [-0.77, -1.94, -0.2], [-0.45, -0.09, -1.82]]}], "infrared_active_frequencies_cm-1": [58, 59, 66, 66, 77, 77, 80, 84, 89, 101, 102, 105, 109, 112, 114, 119, 121, 124, 134, 135, 142, 145, 148, 157, 162, 162, 166, 168, 178, 179, 184, 185, 196, 211, 215, 216, 224, 227, 228, 233, 234, 241, 252, 253, 278, 289, 298, 300, 301, 316, 317, 325, 327, 345, 346, 349, 372, 374, 381, 382, 388, 447, 457, 482, 489], "permittivity_that_each_adds": [0.01, 0.01, 0.0, 0.0, 0.15, 0.08, 0.62, 0.19, 0.01, 0.06, 0.28, 0.14, 0.08, 0.03, 0.03, 0.08, 0.08, 0.06, 0.59, 0.09, 0.02, 0.02, 0.02, 0.01, 0.09, 0.0, 0.0, 0.48, 0.06, 0.06, 0.0, 0.01, 0.0, 0.49, 0.02, 0.01, 0.15, 0.0, 0.48, 0.05, 0.0, 0.07, 0.0, 0.57, 0.09, 0.2, 0.82, 0.27, 0.02, 0.2, 0.09, 0.0, 0.47, 0.17, 0.04, 0.06, 0.0, 0.18, 0.08, 0.0, 0.01, 0.0, 0.13, 0.04, 0.0], "other_optical_frequencies_cm-1": [56, 66, 87, 97, 106, 125, 129, 139, 146, 163, 172, 187, 216, 229, 234, 302, 329, 341, 364, 389, 469, 496], "highest_polar_longitudinal_frequency_cm-1": 503}, "structure": {"cell": {"a": 12.142, "b": 19.193, "c": 5.887}, "sites": [["La", "8c", 0.101, 0.0745, 0.0004], ["La", "8c", 0.1082, 0.2212, 0.5], ["As", "8c", 0.1259, 0.3939, 0.1117], ["O", "4a", 0, 0, 0.2569], ["O", "8c", 0.0004, 0.1559, 0.7553], ["S", "8c", 0.1325, 0.2784, 0.0021], ["S", "8c", 0.1605, 0.3757, 0.48], ["S", "8c", 0.202, 0.0758, 0.4996]], "relaxed_in": "r²SCAN", "starting_structure": "a calculated one from the Materials Project"}, "ground_state": {"method": "r²SCAN", "program": "dft", "energy_above_hull_meV_per_atom": 0, "magnetic_order": "none"}, "notes_on_the_results": {"notes": ["The k-mesh may be coarse for the vibrations. It wasn't refined further, since a small error in their forces would change the static permittivity by under 4%.", "Of the 8.05 that the ions add to the mean permittivity, 0.82 comes from the vibration at 298 cm⁻¹ (kinetic energy 46% O, 37% S and 14% As). The lowest vibration that adds 0.1 or more is at 77 cm⁻¹ (48% La, 27% As and 23% S), and adds 0.15. The polar vibrations' mean frequency, weighted by what each adds and taken over inverse squares, is 148 cm⁻¹.", "The lowest optical vibration's kinetic energy is 59% La, 19% As and 17% S, and the highest one's 95% O."]}, "run_times": {"this_property": ["r²SCAN DFPT Γ-point phonons, permittivity and Born charges with their ground state (30 atoms, 24 k-points, further k-points of its own for the field's response): 3.3 min on 16 vCPUs (Intel Xeon)."]}}